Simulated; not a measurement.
{"formula": "ScNiZn5", "space_group": "P4/mmm", "property": "electric field gradients and quadrupole couplings", "method": {"name": "r²SCAN", "program": "our DFT code", "known_error": "In our tests on 74 crystals, 83 quadrupole couplings of various elements lay typically 10% from the measured ones, and within 25% four times in five, though small ones can be far off."}, "notes": ["The gradients are for atoms at rest. Vzz is the tensor's principal value of largest size. A coupling is the size of eQVzz/h, for the isotope's tabulated quadrupole moment Q (Stone, IAEA, INDC(NDS)-0833, 2021). A site's number counts its element's sites in the structure's order.", "The gradient at Ni is less sure than the known error says. In our repeats of gradients over 0.3 × 10²¹ V/m² that passed our other checks, our DFT code's and VASP's sizes differed by over a quarter at 17 of 48 sites of Ni and 12 of 44 of Ir, against 4% of all others."], "caution": "Some of these results are doubtful; see the notes after them.", "values": {"sites": {"Sc": {"Vzz_1e21_V_per_m2": -1.38, "asymmetry": 0.0, "Vzz_axis": "along c", "isotope": "45Sc", "quadrupole_coupling_size_MHz": 7.36, "highest_NQR_line_MHz": 1.58}, "Ni": {"Vzz_1e21_V_per_m2": -0.37, "asymmetry": 0.0, "isotope": "61Ni", "quadrupole_coupling_size_MHz": 1.43, "highest_NQR_line_MHz": 0.717}, "Zn1": {"Vzz_1e21_V_per_m2": 4.3, "asymmetry": 0.0, "isotope": "67Zn", "quadrupole_coupling_size_MHz": 12.7, "highest_NQR_line_MHz": 3.8}, "Zn2": {"Vzz_1e21_V_per_m2": 5.5, "asymmetry": 0.91, "isotope": "67Zn", "quadrupole_coupling_size_MHz": 16.2, "highest_NQR_line_MHz": 4.36}}}, "structure": {"cell": {"a": 4.152, "c": 6.29}, "sites": [["Sc", "1a", 0, 0, 0], ["Ni", "1b", 0, 0, 0.5], ["Zn", "1c", 0.5, 0.5, 0], ["Zn", "4i", 0, 0.5, 0.2975]], "relaxed_in": "r²SCAN", "starting_structure": "a calculated one from the Alexandria database"}, "ground_state": {"method": "r²SCAN", "program": "our DFT code", "energy_above_hull_meV_per_atom": 68, "magnetic_order": "none"}, "notes_on_the_results": {"notes": ["At Ni, Zn1 and Zn2, a coarser mesh of k-points may change the gradient by up to a quarter, or by 0.04 × 10²¹ V/m² where it is small.", "Where the asymmetry is near 1, Vzz's sign and axis say little."]}, "run_times": {"this_property": ["Our DFT code, r²SCAN single point with electric field gradients (7 atoms, 3,528 k-points): 13 s on 16 vCPUs (AMD EPYC).", "Our DFT code, r²SCAN single point with electric field gradients (7 atoms, 1,690 k-points): 26 s on 4 vCPUs (AMD EPYC).", "Together these used 5.2 vCPU-minutes."]}}